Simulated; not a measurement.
{"formula": "CdSO4", "space_group": "Pmn2_1", "property": "relaxed structure and ground state", "method": {"name": "r²SCAN", "program": "VASP 6.6.1", "in_general": "The crystal is relaxed with density functional theory in VASP, a plane-wave PAW code, using r²SCAN, a meta-GGA functional, with spin. DFT starts from a learned potential's guess (PET-MAD or PET-OMat) where that lies near the starting structure, and from the starting structure too where the guess goes far. A few collinear magnetic orders are tried wherever a moment survives, and the relaxation keeps the starting symmetry unless such an order lowers it. All this is at 0 K, for perfectly ordered crystals, without zero-point energy, spin–orbit coupling, a Hubbard U or long-range dispersion forces. VASP gives the energies, forces and stresses, and our own optimiser moves the atoms and the cell, with the stress corrected for the finite cutoff.", "caveats": ["This is the usual orthorhombic CdSO₄. We have no sound structure of the trigonal form that has also been reported."]}, "structure": {"cell": {"a": 6.577, "b": 4.709, "c": 4.742}, "sites": [["Cd", "2a", 0, 0.1407, 0], ["S", "2a", 0, 0.6666, 0.4777], ["O", "2a", 0, 0.3599, 0.4188], ["O", "2a", 0, 0.7019, 0.7869], ["O", "4b", 0.1793, 0.8065, 0.3473]], "relaxed_in": "r²SCAN", "starting_structure": "a measured one from the Crystallography Open Database", "before_relaxation": {"space_group": "Pmn2_1", "cell": {"a": 6.558, "b": 4.698, "c": 4.719}, "sites": [["Cd", "2a", 0, 0.1416, 0], ["S", "2a", 0, 0.6657, 0.4806], ["O", "2a", 0, 0.36, 0.4203], ["O", "2a", 0, 0.7009, 0.7921], ["O", "4b", 0.1798, 0.8052, 0.3513]]}}, "values": {"volume_Å3_per_atom": 12.24, "density_g_per_cm3": 4.71, "formation_energy_eV_per_atom": -1.53, "cohesive_energy_eV_per_atom": 4.07, "band_gap_eV": 3.98, "least_direct_gap_eV": 4.28, "magnetic_order": "none"}, "measured": ["Measured at an unlisted temperature: a = 6.558 Å, b = 4.698 Å and c = 4.719 Å (Zeitschrift für Kristallographie 153, 121, 1980; COD 8103529). The relaxed volume is 1.0% larger. In the measured cell, the relaxed fractional coordinates put every atom within 0.02 Å of its measured place."], "notes_on_the_results": {"notes": ["Relaxed CdSO₄: space group Pmn2_1, 12 atoms in the primitive cell, 12.24 Å³ per atom, 4.71 g/cm³", "Neighbours: Cd has 8 O at 2.24 to 2.94 Å. S has 4 O (1 at 1.47, 1 at 1.48 and 2 at 1.49 Å). O1 has 1 S at 1.47 Å and 2 Cd at 2.24 and 2.94 Å. O2 has 1 S at 1.48 Å and 2 Cd at 2.30 and 2.83 Å. O3 has 1 S at 1.49 Å and 2 Cd at 2.24 and 2.56 Å. The shortest Cd–S distance is 3.18 Å.", "Formation energy: −1.530 eV per atom, from hcp Cd (space group P6_3/mmc), orthorhombic S₈ (space group Fddd) and O₂ molecules.", "Cohesive energy: 4.07 eV per atom, from free atoms. The elements' own are Cd 1.07, S 2.93, O 2.81.", "Magnetism: no moments survive from a start with parallel spins.", "Band gap (r²SCAN): 3.98 eV, indirect, from the zone-boundary point k = (0, 0.5, 0) to Γ. The least direct gap is 4.28 eV, at Γ. Here k is in the reciprocal axes of the conventional cell."]}, "run_times": {"this_calculation": ["VASP, r²SCAN single point, 2 runs (12 atoms): 76 s (36 k-points, spin-polarised, light settings) and 90 s (150 k-points) on 4 vCPUs (Intel Xeon).", "The learned potential PET-OMat, finite-difference Hessian to precondition DFT's relaxation (12 atoms): 10 s on 4 vCPUs (Intel Xeon).", "VASP, r²SCAN relaxation (12 atoms, 36 k-points, 3 steps): 2.6 min on 4 vCPUs (Intel Xeon).", "VASP, r²SCAN single point with band energies (12 atoms, 72 k-points, bands at 135 k-points): 4.7 min on 4 vCPUs (Intel Xeon).", "Together these used 41 vCPU-minutes."]}}